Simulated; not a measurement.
{"formula": "Nd2OSeF2", "space_group": "P6_3/m", "property": "large polarons", "method": {"name": "r²SCAN, by Fröhlich's model and Feynman's solution of it, from the band masses, the Born charges and the vibrations at Γ", "program": "our DFT code", "known_error": "In our tests on six simple semiconductors and halides, the electrons' coupling lay within 20% of the value that follows from measurements in five (listed by Devreese, arXiv:cond-mat/0004497) and was half of it in CuCl (whose measured phonon we took from memory), and holes, edges of d or f bands and compounds of Pb, Bi or Po weren't tested; none of those tests used our PAW files with 4f in the core."}, "notes": ["Spin–orbit coupling is left out. Where an edge is made of the levels of Se, other than s levels, it can change that carrier's mass severalfold, and the other values change with the mass.", "With 4f held in the core, the band edges are those of the other electrons, and the real crystal may have a 4f level between them.", "Masses are in electron masses, at the polar phonons' energy from each band edge, and α is the Fröhlich coupling. The model leaves out short-range forces, which can trap a carrier whatever its α.", "Here k is in the reciprocal vectors of the cell that is given.", "The remaining notes are on the crystal's structure and ground state.", "Nd is calculated as trivalent, with its 4f electrons held in the core, so their moment and levels are left out. Its PAW file is pslibrary's, regenerated with an added f projector that was set by agreement with VASP.", "The gap in r²SCAN is usually too narrow, but the 4f levels that are left out, above all Pr's and Tb's, can really lie inside a wide gap, and make the real one narrower still."], "structure": {"cell": {"a": 13.825, "c": 3.89}, "sites": [["Nd", "6h", 0.0552, 0.289, 0.25], ["Nd", "6h", 0.1191, 0.6038, 0.25], ["O", "6h", 0.4272, 0.0149, 0.25], ["Se", "6h", 0.4861, 0.2813, 0.25], ["F", "6h", 0.0672, 0.7522, 0.25], ["F", "6h", 0.2097, 0.108, 0.25]], "relaxed_in": "r²SCAN", "starting_structure": "a calculated one from the Materials Project"}, "values": {"electron_frohlich_coupling": 2.31, "electron_polaron_binding_meV": 106, "electron_polaron_mass_m_e": null, "hole_frohlich_coupling": null, "hole_polaron_binding_meV": null, "hole_polaron_mass_m_e": null, "mean_longitudinal_polar_phonon_meV": 44}, "ground_state": {"method": "r²SCAN", "program": "our DFT code", "energy_above_hull_meV_per_atom": 0, "magnetic_order_without_4f_moments": "none"}, "notes_on_the_results": {"notes": ["ε∞ is 4.44 and ε₀ is 13.2, and 1/ε∞ − 1/ε₀, as a mean over directions, is 0.150. The longitudinal polar modes that screen most lie between 21 and 63 meV. One mean stands for them only roughly.", "Electrons, at Γ: the conductivity mass is 0.64, and α uses ⟨√m⟩² = 0.73. Summed over the polar modes, α is 2.31, and with a mean phonon of 45 meV the length √(ħ/2mω) is 10.8 Å. The polaron is bound by 106 meV, and its mass is 1.1. With the band's anisotropy, the coupling adds to the polaron's mass, to first order, as α = 2.67 would in a round band. By direction and band, the masses run from about 0.33 to 1.2 or more, so one mass stands for them only roughly. Another valley at a point near k = (0, 0, 0.3), 0.06 eV further from the gap, is left out. By another interpolation of the bands, summed over the whole zone with any other valleys, the conductivity mass is about 0.83 instead, so the polaron's mass counts as no value.", "Holes, at Γ: the conductivity mass is 4.3, and α uses ⟨√m⟩² = 4.5, over 3 bands. Summed over the polar modes, α is 5.71, and with a mean phonon of 45 meV the length √(ħ/2mω) is 4.4 Å. The polaron is bound by 282 meV, and its mass is 35. With the band's anisotropy, the coupling adds to the polaron's mass, to first order, as α = 7.41 would in a round band. The bands' mixing, which is left out, would make the polaron heavier. By direction and band, the masses run from about 0.35 to 28 or more, so one mass stands for them only roughly. The polaron's binding and mass are unsure, since so strongly coupled a carrier may well trap itself and hop, which a large polaron's model doesn't describe. None of these numbers for the holes counts as a value, since in some directions their band turns back short of the energy at which its mass is fitted, so that the fitted masses jump from one direction to the next.", "Each band within 0.12 eV of an edge is calculated out to 0.4 Å⁻¹ from it, and interpolated smoothly between the calculated directions. The conductivity mass is from the carriers' mean squared speed in those bands, by Boltzmann's weights. Their kT is set to two fifths of the phonons' energy, so that a parabolic band's current would be carried at that energy.", "For the coupling and the range of masses, a band is taken as a parabola in each direction, which understates α and the polaron's mass where it flattens further out. Where it doesn't reach the phonons' energy, the parabola is fitted where it comes nearest to that, and is rough. In the coupling, a split-off band counts by its Boltzmann factor at 300 K, or is left out if it's over 0.04 eV away and flat in some direction. A polaron's mass is the conductivity mass times the factor that Feynman's whole solution gives for the ellipsoid that best fits its band."]}, "run_times": {"this_property": ["Our DFT code, r²SCAN DFPT Γ-point phonons, permittivity and Born charges with their ground state (36 atoms, 24 k-points, 160-point k-mesh for the field's response in a reduced basis): 86 min on 16 vCPUs (Intel Xeon).", "Our DFT code, r²SCAN single point with band energies, 4 runs (36 atoms, 24 k-points): from 15 s (bands at 6 k-points) to 37 s (bands at 49 k-points) on 16 vCPUs (Intel Xeon), summing to 95 s.", "Together these used 23 vCPU-hours."]}}